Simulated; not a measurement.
{"formula": "Na2SiN2", "space_group": "Ibam", "property": "effective masses", "method": {"name": "r²SCAN without spin–orbit coupling or phonons, as the bare bands' conductivity masses, averaged over each edge's carriers at 300 K", "program": "The DFT code and BoltzTraP2 26.3.1", "known_error": "In our tests against HSE06 with spin–orbit coupling, r²SCAN's mean masses were 8% off for the electrons of 12 semiconductors and 13% off for the holes of nine, which were mostly too light."}, "notes": ["A carrier's mass is the harmonic mean over directions.", "The distance to the next band is the least at one k-point, among the states within 0.1 eV of the edge.", "Coordinates of k are in the reciprocal axes of the conventional cell.", "The remaining notes are on the crystal's structure and ground state.", "The gap in r²SCAN is typically 20 to 30% too narrow, by our tests."], "values": {"electron_mass_mₑ": 0.39, "electron_masses_by_direction_mₑ": {"along c": 0.34, "along a": 0.4, "along b": 0.47}, "electron_density_of_states_mass_mₑ": 0.39, "effective_density_of_conduction_states_at_300_K_per_cm3": 6.1e+18, "conduction_bottom_at": "Γ", "distance_to_the_next_conduction_band_eV": 3.17, "hole_mass_mₑ": 2.1, "hole_masses_by_direction_mₑ": {"along c": 0.94, "along a": 3.2, "along b": 33}, "hole_density_of_states_mass_mₑ": 5.3, "effective_density_of_valence_states_at_300_K_per_cm3": 3e+20, "valence_top_at": "near k = (0.56, 0, 0)", "distance_to_the_next_valence_band_eV": 1.0}, "structure": {"cell": {"a": 5.472, "b": 9.411, "c": 4.811}, "sites": [["Na", "8j", 0.1161, 0.3433, 0], ["Si", "4a", 0, 0, 0.25], ["N", "8j", 0.1748, 0.0925, 0]], "relaxed_in": "r²SCAN", "starting_structure": "a calculated one, made by putting other elements into a structure from the Materials Project or the Crystallography Open Database and relaxing it with the learned potential PET-OMat"}, "ground_state": {"method": "r²SCAN", "program": "dft", "energy_above_hull_meV_per_atom": 0, "magnetic_order": "none"}, "run_times": {"this_property": ["r²SCAN single point with band energies, 3 runs (10 atoms, 75 k-points): from 3 s (bands at 1 k-point) to 7 s (bands at 67 k-points) on 4 vCPUs (AMD EPYC), summing to 15 s.", "r²SCAN single point with band energies, 4 runs (10 atoms, 75 k-points): from 5 s (bands at 253 k-points) to 7 s (bands at 320 k-points) on 16 vCPUs (AMD EPYC), summing to 24 s.", "BoltzTraP2, band interpolation and Boltzmann transport (10 atoms, 2 bands, 607 irreducible k-points): 27 s on 4 vCPUs (Intel Xeon).", "Together these used 9.2 vCPU-minutes."]}}